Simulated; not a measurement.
{"formula": "BaSr2Cd4", "space_group": "Immm", "property": "relaxed structure and formation energy", "method": {"name": "r²SCAN", "program": "dft", "known_error": "On alloys and other crystals with few anions or none in our tests, it missed measured formation enthalpies by 0.05 eV per atom and volumes by 1.5% on average. Its competing phases and elements may have used any of our builds. Put on one zero, their energies agreed within 0.13 meV per atom in nine of ten, but about one magnetic run in fifty ended in another state."}, "notes": ["A learned potential took the relaxation's first steps, and DFT finished it. No distortion of lower symmetry was looked for, except any that an order of spins or orbitals brings, so the crystal may be unstable against one.", "The hull is built from a list of measured and predicted phases of these elements, in the same method. Most of those were relaxed by a learned potential and then loosely by DFT, which in a few left the potential's cell as it was.", "The states at the Fermi level are averaged over about 0.1 eV.", "A label such as Cd1 counts that element's sites, in the structure's order.", "The formation energy is relative to bcc Ba, fcc Sr (ferromagnetic in r²SCAN, unlike the real metal; the moments lower that metal by about 8 meV per Sr atom) and hcp Cd.", "Our list of phases has no other structure of this formula, so none was compared."], "structure": {"cell": {"a": 4.413, "b": 5.089, "c": 21.591}, "sites": [["Ba", "2a", 0, 0, 0], ["Sr", "4j", 0.5, 0, 0.3113], ["Cd", "4i", 0, 0, 0.4322], ["Cd", "4j", 0.5, 0, 0.1413]], "relaxed_in": "r²SCAN", "before_relaxation": {"source": "a calculated one from the Alexandria database", "space_group": "Immm", "cell": {"a": 4.38, "b": 5.125, "c": 21.848}, "sites": [["Ba", "2a", 0, 0, 0], ["Sr", "4j", 0.5, 0, 0.3097], ["Cd", "4i", 0, 0, 0.432], ["Cd", "4j", 0.5, 0, 0.1433]]}}, "values": {"formation_energy_eV_per_atom": -0.335, "energy_above_hull_meV_per_atom": 23, "cohesive_energy_eV_per_atom": 1.75, "band_gap_eV": 0.0, "states_at_fermi_level_per_eV_per_atom": 0.89, "unenhanced_sommerfeld_coefficient_mJ_per_K2_per_mol_of_atoms": 2.1, "density_g_per_cm3": 5.22, "volume_Å3_per_atom": 34.63, "magnetic_order": "none", "dimensions_of_bonding": 3, "is_polar": false, "nearest_neighbours_Å": {"Cd–Cd": 2.93, "Sr–Cd": 3.42, "Ba–Cd": 3.67}, "neighbours": {"Ba": "12 Cd (8 at 3.67 and 4 at 3.77 Å)", "Sr": "7 Cd (2 at 3.42, 4 at 3.52 and 1 at 3.67 Å) and 4 Sr at 4.28 Å", "Cd1": "3 Cd (1 at 2.93 and 2 at 3.00 Å), 2 Sr at 3.42 Å and 4 Ba at 3.67 Å", "Cd2": "2 Cd at 3.00 Å (116° apart), 5 Sr (4 at 3.52 and 1 at 3.67 Å) and 2 Ba at 3.77 Å"}, "lowest_mixture_of_other_formulas": [{"formula": "SrCd2", "space_group": "Imma", "share_of_atoms": 0.429, "formation_energy_eV_per_atom": -0.38, "structure_is_from": "the Materials Project"}, {"formula": "Ba4SrCd5", "space_group": "P4/mmm", "share_of_atoms": 0.357, "formation_energy_eV_per_atom": -0.342, "structure_is_from": "Alexandria"}, {"formula": "SrCd", "space_group": "Pm-3m", "share_of_atoms": 0.214, "formation_energy_eV_per_atom": -0.339, "structure_is_from": "the Materials Project"}], "energy_above_that_mixture_meV_per_atom": 23}, "notes_on_the_results": {"notes": ["The relaxed crystal is itself among the listed phases, one from Alexandria.", "No lower state came from starting with parallel spins."]}, "run_times": {"relaxation_and_ground_state": ["The learned potential PET-MAD, first guess at the structure, which DFT may not use (7 atoms): 14 s on 4 vCPUs (AMD EPYC).", "r²SCAN single point, 5 runs (7 atoms): from 11 s (128 k-points, light settings) to 27 s (128 k-points, spin-polarised, light settings) on 4 vCPUs (Intel Xeon), summing to 1.9 min.", "r²SCAN relaxation, 2 runs (7 atoms): 20 s (400 k-points, 5 steps) and 21 s (160 k-points, 7 steps) on 16 vCPUs (Intel Xeon).", "r²SCAN single point with band energies (7 atoms, 200 k-points, bands at 204 k-points): 16 s on 16 vCPUs (Intel Xeon).", "Together these used 24 vCPU-minutes."]}}